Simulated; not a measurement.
{"molecule": "Nb(NtBu)(NEt2)", "what": "How (tert-butylimido)(diethylamido)niobium ionises, takes up an electron and breaks into ions, in the gas", "formula": "C8H19N2Nb", "ligands": {"NtBu": "tert-butylimido", "NEt2": "diethylamido"}, "about": "Each species is calculated as one molecule in vacuum, in its lowest form found. Molecules are chosen to fill series, and some have never been made.", "series": ["The ions of Nb(NtBu)X, in the gas", "The ions of Nb(NtBu)(NEt2)ₙ, in the gas", "Ions by the loss of NtBu from Nb(NtBu)X, in the gas", "Ions by the loss of NtBu from Nb(NtBu)(NEt2)ₙ, in the gas", "Ions by the loss of X from Nb(NtBu)X, in the gas", "Ions by the loss of NEt2 from Nb(NtBu)(NEt2)ₙ, in the gas"], "method": {"program": "PySCF 2.15.1, with density fitting. Our own code converges most of its orbitals, by direct minimisation, moves the atoms, and does some of its sums in a faster order.", "structures": "Relaxed in ωB97X-D3(BJ) and def2-TZVP (def2-SVP on C and H past 12 atoms), with core potentials beyond Kr, and with diffuse s and p functions for an anion. Differences of its forces gave the harmonic vibrations. Hirshfeld's charges and spins rest on spherical, spin-restricted Hartree–Fock atoms in their ground configurations, with fractional fillings.", "search": "A neutral's shapes, conformers and spins were searched with the learned potential OrbMol-v2, and then with DFT. Each ion was relaxed in its likely spins, first in def2-SVP, from the neutral's structure, from forms that the potential proposed and, with up to 8 atoms, from stretched and bent ones. It's the lowest form that any start reached, even if its bonds changed. Other isomers weren't searched for, and may lie lower. For Nb(NEt2)⁺, a low form with other bonds that the search had passed over was then tried in ωB97M-V. Whatever its spin, such a further form is given only if, with the shared terms, it's over 0.05 eV below the first in ωB97M-V, and below it in another functional too.", "energies": "Differences of single points on those structures, with all electrons and scalar relativity (X2C), in x2c-TZVPPall with diffuse s, p and d functions (on H, x2c-TZVPall with a diffuse s). Each electronic state is the lowest found in ωB97X-D3(BJ), and the other methods start from it. Open shells are unrestricted, and so is a singlet where that was found to lower it. The main method is ωB97M-V, whose VV10 term is added after convergence, and B2GP-PLYP is a double hybrid. Each species has the spin that is lowest in ωB97M-V, unless all three other functionals put another lower. PBE0, and r²SCAN more so, tend to spread a hole or an extra electron too widely, which makes such ions too stable. An anion counts only if it holds its electron, in ωB97M-V and at its own structure, since the energy of one that doesn't depends on the basis.", "shared_terms": "Every method's value includes the same spin–orbit shift, from two-component X2C with Boettger's screening, in a split-valence basis, with 30% exact and 70% non-collinear Slater exchange, whose spin part is scaled where a transition metal's spin would otherwise change. In tests that scaling itself lowered a state by up to 0.14 eV (2% of an ionisation energy), and which states had it isn't recorded. The shift can also miss much of a degenerate level's lowering, which matters most in small radicals of heavy metals. Adiabatic values and thresholds are for 0 K, with the same unscaled zero-point energies. Vertical ones have none. An affinity is positive where the anion lies below the neutral.", "neutrals_whose_search_was_refined_in_PBE0-D3(BJ)_in_dft": ["Nb(NtBu)(NEt2)", "NEt2"]}, "checks_against_measurements": ["On 24 measured vertical ionisation energies of transition metals' compounds (d⁰ and d¹⁰ halides and oxides, metallocenes and two carbonyls), ωB97M-V is off by a mean of 0.22 eV (2.3%), which passes the limit of 5% that was set beforehand, as do its trends. It had no case like this one, so this counts as unchecked.", "On 23 measured adiabatic ionisation energies of transition metals' compounds (small oxides, carbonyls, Cp compounds and three monofluorides), ωB97M-V is off by a mean of 0.22 eV (2.9%), which passes the limit of 5% that was set beforehand, as do its trends. It had no case like this one, so this counts as unchecked.", "On 36 measured adiabatic electron affinities of transition metals' compounds (mostly oxides and carbonyls, with only two halides), ωB97M-V is off by a mean of 0.20 eV (9.8%), which passes the limit of 12% that was set beforehand, as do its trends. It had no case like this one, so this counts as unchecked.", "On 14 measured vertical detachment energies (two thirds of them of metal halides' closed-shell anions), ωB97M-V is off by a mean of 0.13 eV (2.7%), but that is too few to judge. It gave no value for 1 more. Its mean signed error is -2.0%, and its largest is 0.22 eV. Its differences between related molecules are 17% off, and 5 of the 5 that are clearly not zero have the right sign. The other methods' mean errors are PBE0-D3(BJ) 11.1% on 14, r²SCAN-D4 15.0% on 14, B2GP-PLYP-D3(BJ) 5.4% on 14, CCSD(T) 1.2% on 14.", "On 16 measured thresholds of dissociative ionisation (of halomethanes, three hydrides and three carbonyls), ωB97M-V is off by a mean of 0.25 eV (2.1%), which passes the limit of 3% that was set beforehand, as do its trends. It had no case like this one, so this counts as unchecked.", "Vertical affinities and the other thresholds have no check of their own."], "check_of_the_search": "120 of these molecules, of up to 25 atoms, were drawn at random and calculated again from other starts, with twice the search. Of 63 main-group ones, 59 kept their ionisation energies and adiabatic affinity within 0.05 eV (about 0.5% of an ionisation energy), and in 1 a value changed by over 0.2 eV or only one search found the ion. Of 57 with a transition metal, 54 kept their ionisation energies and adiabatic affinity within 0.05 eV (about 0.5% of an ionisation energy), and in none a value changed by over 0.2 eV or only one search found the ion.", "check_in_a_second_code": "Psi4 1.11 repeated ωB97M-V's single points for 56 small molecules drawn at random, from its own first guess and with no search for the electronic state. Of 99 adiabatic ionisation energies and affinities, 88 agree within 0.02 eV (about 0.2% of an ionisation energy, or 1% of an affinity), and 9 differ by over 0.1 eV. In 8 of those Psi4's total energies are the higher, as they would be if it stopped in a higher state. The median difference is 0.3 meV. ", "doubts": ["Some of these results are doubtful; see the notes after them."], "ionisation": {"vertical_ionisation_energy": {"eV": {"ωB97M-V": 6.12, "PBE0-D3(BJ)": 6.14, "r²SCAN-D4": 6.12, "B2GP-PLYP-D3(BJ)": 6.08}, "agreement": "They agree on its sign, and span 0.06 eV (1% of ωB97M-V's).", "of_which_eV": {"spin–orbit": 0.0}}, "adiabatic_ionisation_energy": {"the_ion_is": "rearranged", "eV": {"ωB97M-V": 5.33, "PBE0-D3(BJ)": 5.28, "r²SCAN-D4": 5.26, "B2GP-PLYP-D3(BJ)": 5.09}, "agreement": "They agree on its sign, and span 0.24 eV (5% of ωB97M-V's).", "of_which_eV": {"zero-point": 0.06, "spin–orbit": 0.0}}, "the_ion's_relaxation_from_the_neutral's_structure_in_ωB97M-V_eV": -0.85, "the_orbital_that_is_emptied_in_ωB97M-V": {"percent_on": {"Nb 4d": 47, "Nb 5s": 45}, "rms_radius_Å": 1.8, "without_that_electron_it_is_a": "doublet"}, "notes": ["Nb(NtBu)(NEt2)⁺ has 1 new Nb–C contact at a bonding distance (2.65 Å).", "A spectrum is unlikely to show the adiabatic value, since that form is so unlike the neutral, and a barrier may lie between them.", "In the search's def2-SVP, the lowest form with the neutral's bonds is a quartet 1.8 eV higher, which may not be a minimum."]}, "attachment": {"vertical_electron_affinity": {"eV": {"ωB97M-V": 0.63, "PBE0-D3(BJ)": 0.48, "r²SCAN-D4": 0.46, "B2GP-PLYP-D3(BJ)": 0.44}, "agreement": "They agree on its sign, and span 0.19 eV (30% of ωB97M-V's).", "of_which_eV": {"spin–orbit": 0.01}}, "adiabatic_electron_affinity": {"eV": {"ωB97M-V": 0.8, "PBE0-D3(BJ)": 0.6, "r²SCAN-D4": 0.63, "B2GP-PLYP-D3(BJ)": 0.6}, "agreement": "They agree on its sign, and span 0.20 eV (25% of ωB97M-V's).", "of_which_eV": {"zero-point": 0.06, "spin–orbit": 0.02}}, "anion's_vertical_detachment_energy": {"eV": {"ωB97M-V": 0.88, "PBE0-D3(BJ)": 0.71, "r²SCAN-D4": 0.71, "B2GP-PLYP-D3(BJ)": 0.69}, "agreement": "They agree on its sign, and span 0.19 eV (22% of ωB97M-V's).", "of_which_eV": {"spin–orbit": 0.01}}, "the_ion's_relaxation_from_the_neutral's_structure_in_ωB97M-V_eV": -0.11, "the_extra_electron's_orbital_in_the_relaxed_anion_in_ωB97M-V": {"percent_on": {"Nb 5s": 62, "Nb 4d": 28, "beyond the free atoms' filled and partly filled shells": 5}, "rms_radius_Å": 2.3, "without_that_electron_it_is_a": "triplet"}}, "breaking": {"a_threshold_is": "The least energy that an electron has to bring, for two parts at rest in their lowest forms. An ion can appear later than that, since no barrier or rate of breaking is calculated, and attachment happens only at the molecule's resonances, which aren't calculated either. A negative threshold means that the step gives out energy. To break a bond into neutrals or an ion pair, an electron usually has to excite the molecule first, which can take several eV more than the energy given. Only the breaks that are listed were calculated, and another, such as one within a ligand or the loss of H2 or HX, may need less.", "breaks": [{"parts": [{"species": "Nb(NEt2)", "name": "(diethylamido)niobium", "spins": {"Nb(NEt2)": "quintet", "Nb(NEt2)⁺": "quartet", "Nb(NEt2)⁻": "quartet"}, "in_ωB97M-V_eV": {"adiabatic ionisation energy, to Nb(NEt2)⁺ (rearranged)": 5.56, "adiabatic electron affinity": 0.6}, "notes": ["Nb(NEt2)⁺ has 2 new Nb–C contacts at a bonding distance (2.71, 2.73 Å).", "In the search's def2-SVP, the lowest form with the neutral's bonds is a sextet 2.1 eV higher, which may not be a minimum."]}, {"species": "NtBu", "name": "tert-butylnitrene", "spins": {"NtBu": "triplet", "NtBu⁺": "doublet", "NtBu⁻": "doublet"}, "in_ωB97M-V_eV": {"adiabatic ionisation energy, to NtBu⁺ (rearranged)": 6.0, "adiabatic electron affinity": 0.28}, "notes": ["NtBu⁺ has 1 stretched or broken C–C bond (2.60 Å) and 1 new C–N contact at a bonding distance (1.42 Å)."]}], "thresholds": [{"bond dissociation energy at 0 K": "Nb(NtBu)(NEt2) → Nb(NEt2) + NtBu", "eV": {"ωB97M-V": 5.06, "PBE0-D3(BJ)": 4.92, "r²SCAN-D4": 4.95, "B2GP-PLYP-D3(BJ)": 5.49}, "agreement": "They agree on its sign, and span 0.57 eV (11% of ωB97M-V's).", "of_which_eV": {"zero-point": -0.1, "spin–orbit": 0.0}}, {"dissociative ionisation": "e⁻ + Nb(NtBu)(NEt2) → Nb(NEt2)⁺ (rearranged) + NtBu + 2 e⁻", "eV": {"ωB97M-V": 10.62, "PBE0-D3(BJ)": 10.6, "r²SCAN-D4": 10.7, "B2GP-PLYP-D3(BJ)": 11.07}, "agreement": "They agree on its sign, and span 0.47 eV (4% of ωB97M-V's).", "of_which_eV": {"zero-point": -0.12, "spin–orbit": 0.0}, "dissociation_energy_of_Nb(NtBu)(NEt2)⁺_into_these_in_ωB97M-V_eV": 5.29}, {"dissociative ionisation": "e⁻ + Nb(NtBu)(NEt2) → Nb(NEt2) + NtBu⁺ (rearranged) + 2 e⁻", "eV": {"ωB97M-V": 11.07, "PBE0-D3(BJ)": 10.84, "r²SCAN-D4": 10.85, "B2GP-PLYP-D3(BJ)": 11.5}, "agreement": "They agree on its sign, and span 0.66 eV (6% of ωB97M-V's).", "of_which_eV": {"zero-point": -0.1, "spin–orbit": 0.0}, "dissociation_energy_of_Nb(NtBu)(NEt2)⁺_into_these_in_ωB97M-V_eV": 5.74}, {"dissociative attachment": "e⁻ + Nb(NtBu)(NEt2) → Nb(NEt2)⁻ + NtBu", "eV": {"ωB97M-V": 4.46, "PBE0-D3(BJ)": 4.56, "r²SCAN-D4": 4.61, "B2GP-PLYP-D3(BJ)": 5.02}, "agreement": "They agree on its sign, and span 0.56 eV (13% of ωB97M-V's).", "of_which_eV": {"zero-point": -0.13, "spin–orbit": 0.0}, "dissociation_energy_of_Nb(NtBu)(NEt2)⁻_into_these_in_ωB97M-V_eV": 5.26}, {"dissociative attachment": "e⁻ + Nb(NtBu)(NEt2) → Nb(NEt2) + NtBu⁻", "eV": {"ωB97M-V": 4.78, "PBE0-D3(BJ)": 4.72, "r²SCAN-D4": 4.66, "B2GP-PLYP-D3(BJ)": 5.25}, "agreement": "They agree on its sign, and span 0.59 eV (12% of ωB97M-V's).", "of_which_eV": {"zero-point": -0.18, "spin–orbit": 0.0}, "dissociation_energy_of_Nb(NtBu)(NEt2)⁻_into_these_in_ωB97M-V_eV": 5.59}, {"ion pair": "e⁻ + Nb(NtBu)(NEt2) → Nb(NEt2)⁺ (rearranged) + NtBu⁻ + e⁻", "eV": {"ωB97M-V": 10.34, "PBE0-D3(BJ)": 10.4, "r²SCAN-D4": 10.41, "B2GP-PLYP-D3(BJ)": 10.83}, "agreement": "They agree on its sign, and span 0.49 eV (5% of ωB97M-V's).", "of_which_eV": {"zero-point": -0.2, "spin–orbit": 0.0}}]}, {"parts": [{"species": "Nb(NtBu)", "name": "(tert-butylimido)niobium", "spins": {"Nb(NtBu)": "quartet", "Nb(NtBu)⁺": "triplet", "Nb(NtBu)⁻": "triplet"}, "in_ωB97M-V_eV": {"adiabatic ionisation energy": 6.26, "adiabatic electron affinity": 0.93}}, {"species": "NEt2", "name": "diethylaminyl radical", "spins": {"NEt2": "doublet", "NEt2⁺": "singlet", "NEt2⁻": "singlet"}, "in_ωB97M-V_eV": {"adiabatic ionisation energy, to NEt2⁺ (rearranged)": 5.09, "adiabatic electron affinity": 0.66}, "notes": ["NEt2⁺ has 1 stretched or broken C–H bond (1.97 Å) and 1 new N–H contact at a bonding distance (1.02 Å).", "In the search's def2-SVP, the lowest form with the neutral's bonds is a triplet 3.6 eV higher, which may not be a minimum."]}], "thresholds": [{"bond dissociation energy at 0 K": "Nb(NtBu)(NEt2) → Nb(NtBu) + NEt2", "eV": {"ωB97M-V": 3.31, "PBE0-D3(BJ)": 3.15, "r²SCAN-D4": 3.16, "B2GP-PLYP-D3(BJ)": 3.46}, "agreement": "They agree on its sign, and span 0.31 eV (9% of ωB97M-V's).", "of_which_eV": {"zero-point": -0.11, "spin–orbit": 0.0}}, {"dissociative ionisation": "e⁻ + Nb(NtBu)(NEt2) → Nb(NtBu)⁺ + NEt2 + 2 e⁻", "eV": {"ωB97M-V": 9.57, "PBE0-D3(BJ)": 9.63, "r²SCAN-D4": 9.63, "B2GP-PLYP-D3(BJ)": 9.85}, "agreement": "They agree on its sign, and span 0.28 eV (3% of ωB97M-V's).", "of_which_eV": {"zero-point": -0.1, "spin–orbit": 0.0}, "dissociation_energy_of_Nb(NtBu)(NEt2)⁺_into_these_in_ωB97M-V_eV": 4.24}, {"dissociative ionisation": "e⁻ + Nb(NtBu)(NEt2) → Nb(NtBu) + NEt2⁺ (rearranged) + 2 e⁻", "eV": {"ωB97M-V": 8.4, "PBE0-D3(BJ)": 8.32, "r²SCAN-D4": 8.42, "B2GP-PLYP-D3(BJ)": 8.52}, "agreement": "They agree on its sign, and span 0.20 eV (2% of ωB97M-V's).", "of_which_eV": {"zero-point": 0.02, "spin–orbit": 0.01}, "dissociation_energy_of_Nb(NtBu)(NEt2)⁺_into_these_in_ωB97M-V_eV": 3.07}, {"dissociative attachment": "e⁻ + Nb(NtBu)(NEt2) → Nb(NtBu)⁻ + NEt2", "eV": {"ωB97M-V": 2.38, "PBE0-D3(BJ)": 2.45, "r²SCAN-D4": 2.47, "B2GP-PLYP-D3(BJ)": 2.69}, "agreement": "They agree on its sign, and span 0.31 eV (13% of ωB97M-V's).", "of_which_eV": {"zero-point": -0.13, "spin–orbit": 0.0}, "dissociation_energy_of_Nb(NtBu)(NEt2)⁻_into_these_in_ωB97M-V_eV": 3.18}, {"dissociative attachment": "e⁻ + Nb(NtBu)(NEt2) → Nb(NtBu) + NEt2⁻", "eV": {"ωB97M-V": 2.65, "PBE0-D3(BJ)": 2.57, "r²SCAN-D4": 2.56, "B2GP-PLYP-D3(BJ)": 2.79}, "agreement": "They agree on its sign, and span 0.23 eV (9% of ωB97M-V's).", "of_which_eV": {"zero-point": -0.19, "spin–orbit": 0.01}, "dissociation_energy_of_Nb(NtBu)(NEt2)⁻_into_these_in_ωB97M-V_eV": 3.45}, {"ion pair": "e⁻ + Nb(NtBu)(NEt2) → Nb(NtBu)⁻ + NEt2⁺ (rearranged) + e⁻", "eV": {"ωB97M-V": 7.48, "PBE0-D3(BJ)": 7.62, "r²SCAN-D4": 7.73, "B2GP-PLYP-D3(BJ)": 7.76}, "agreement": "They agree on its sign, and span 0.28 eV (4% of ωB97M-V's).", "of_which_eV": {"zero-point": 0.0, "spin–orbit": 0.0}}]}], "notes": ["In ωB97M-V the lowest dissociative ionisation here is e⁻ + Nb(NtBu)(NEt2) → Nb(NtBu) + NEt2⁺ (rearranged) + 2 e⁻, at 8.40 eV. It's the lowest in the other methods too.", "Of the thresholds given, the lowest whose ion keeps its own bonds is e⁻ + Nb(NtBu)(NEt2) → Nb(NtBu)⁺ + NEt2 + 2 e⁻, at 9.57 eV.", "In ωB97M-V the lowest dissociative attachment here is e⁻ + Nb(NtBu)(NEt2) → Nb(NtBu)⁻ + NEt2, at 2.38 eV. It's the lowest in the other methods too."]}, "structures": [{"species": "Nb(NtBu)(NEt2)", "spin": "triplet", "⟨S²⟩_in_ωB97M-V": 2.02, "spins_relaxed": ["singlet", "triplet"], "electronic_energies_of_other_low_spins_over_this_one_eV": {"singlet": {"ωB97M-V": 0.06, "PBE0-D3(BJ)": 0.16, "r²SCAN-D4": 0.14, "B2GP-PLYP-D3(BJ)": 0.04, "note": "This is a mixture of spins (⟨S²⟩ is 0.65 in ωB97M-V), so the pure singlet's gap may differ much."}}, "in_ωB97X-D3(BJ)": {"parts": [{"part": "Nb", "count": 1, "Hirshfeld_charge_e": 0.48, "Hirshfeld_spin": 1.93}, {"part": "NtBu", "count": 1, "distances_Å": {"Nb–N": 1.753}, "Hirshfeld_charge_e": -0.32, "Hirshfeld_spin": -0.03}, {"part": "NEt2", "count": 1, "distances_Å": {"Nb–N": 2.0}, "Hirshfeld_charge_e": -0.16, "Hirshfeld_spin": 0.1}], "angles_degrees": {"N–Nb–N": [115]}, "zero_point_energy_eV": 7.234, "atoms_Å": "Nb 0.000 0.000 0.000; C 0.889 1.805 3.229; C 1.207 2.297 1.810; C 2.707 2.603 1.680; C 0.382 3.553 1.493; N 0.858 1.267 0.856; H -0.184 1.576 3.320; H 1.459 0.889 3.452; H 1.149 2.568 3.981; H 3.299 1.698 1.885; H 2.939 2.941 0.658; H 3.012 3.390 2.389; H 0.584 3.893 0.466; H -0.693 3.332 1.579; H 0.627 4.372 2.190; C -1.142 -1.582 2.727; C -2.253 -0.829 2.006; N -1.836 -0.405 0.681; C -2.906 0.140 -0.149; C -3.551 1.418 0.389; H -1.459 -1.882 3.738; H -0.859 -2.490 2.170; H -0.245 -0.949 2.831; H -3.147 -1.479 1.919; H -2.560 0.038 2.624; H -2.487 0.357 -1.155; H -3.682 -0.633 -0.318; H -4.080 1.237 1.337; H -4.283 1.819 -0.330; H -2.782 2.186 0.569"}}, {"species": "Nb(NtBu)(NEt2)⁺", "spin": "doublet", "⟨S²⟩_in_ωB97M-V": 0.76, "spins_relaxed": ["doublet", "quartet"], "starts_relaxed": {"by the learned potential": 40, "by DFT": 4}, "in_ωB97X-D3(BJ)": {"parts": [{"part": "Nb", "count": 1, "Hirshfeld_charge_e": 0.83, "Hirshfeld_spin": 1.0}, {"part": "NtBu", "count": 1, "distances_Å": {"Nb–N": 1.714}, "Hirshfeld_charge_e": -0.07, "Hirshfeld_spin": -0.02}, {"part": "NEt2", "count": 1, "distances_Å": {"Nb–N": 1.897}, "Hirshfeld_charge_e": 0.24, "Hirshfeld_spin": 0.02}], "angles_degrees": {"N–Nb–N": [101]}, "zero_point_energy_eV": 7.294, "atoms_Å": "Nb 0.000 0.000 0.000; C -0.951 3.757 0.587; C 0.196 3.156 -0.235; C 0.058 3.508 -1.722; C 1.557 3.609 0.310; N 0.128 1.706 -0.108; H -0.924 4.855 0.517; H -0.863 3.476 1.647; H -1.927 3.413 0.213; H 0.858 3.035 -2.312; H -0.913 3.177 -2.117; H 0.129 4.598 -1.855; H 1.667 3.331 1.369; H 1.646 4.703 0.233; H 2.380 3.157 -0.265; C -2.398 0.534 -3.133; C -2.603 0.532 -1.622; N -1.626 -0.308 -0.927; C -1.885 -1.754 -0.957; C -0.776 -2.521 -0.225; H -1.394 0.906 -3.387; H -3.140 1.193 -3.610; H -2.520 -0.469 -3.569; H -2.499 1.548 -1.220; H -3.615 0.177 -1.363; H -1.940 -2.107 -1.999; H -2.854 -1.964 -0.475; H 0.218 -2.404 -0.714; H -0.965 -3.603 -0.239; H -0.717 -2.259 0.855"}}, {"species": "Nb(NtBu)(NEt2)⁻", "spin": "doublet", "⟨S²⟩_in_ωB97M-V": 0.96, "spins_relaxed": ["doublet", "quartet"], "electronic_energies_of_other_low_spins_over_this_one_eV": {"quartet": {"ωB97M-V": 0.04, "PBE0-D3(BJ)": -0.13, "r²SCAN-D4": -0.1, "B2GP-PLYP-D3(BJ)": 0.01}}, "starts_relaxed": {"by the learned potential": 72, "by DFT": 6}, "in_ωB97X-D3(BJ)": {"parts": [{"part": "Nb", "count": 1, "Hirshfeld_charge_e": 0.0, "Hirshfeld_spin": 0.99}, {"part": "NtBu", "count": 1, "distances_Å": {"Nb–N": 1.781}, "Hirshfeld_charge_e": -0.58, "Hirshfeld_spin": -0.02}, {"part": "NEt2", "count": 1, "distances_Å": {"Nb–N": 2.055}, "Hirshfeld_charge_e": -0.42, "Hirshfeld_spin": 0.03}], "angles_degrees": {"N–Nb–N": [131]}, "zero_point_energy_eV": 7.177, "atoms_Å": "Nb 0.000 0.000 0.000; C 2.292 0.523 3.090; C 2.659 0.728 1.610; C 3.717 -0.310 1.194; C 3.232 2.144 1.419; N 1.490 0.577 0.786; H 1.503 1.237 3.377; H 1.898 -0.493 3.245; H 3.165 0.669 3.753; H 3.318 -1.328 1.331; H 3.957 -0.186 0.126; H 4.645 -0.208 1.785; H 3.483 2.303 0.359; H 2.472 2.891 1.698; H 4.137 2.306 2.033; C 0.007 -2.682 2.198; C -0.957 -2.916 1.041; N -0.993 -1.794 0.135; C -1.787 -2.033 -1.058; C -3.300 -2.123 -0.824; H 0.020 -3.548 2.883; H 1.027 -2.509 1.822; H -0.286 -1.785 2.767; H -0.654 -3.840 0.496; H -1.963 -3.133 1.460; H -1.604 -1.201 -1.773; H -1.442 -2.950 -1.587; H -3.560 -2.977 -0.177; H -3.840 -2.248 -1.779; H -3.660 -1.205 -0.333"}}], "notes_on_the_results": {"doubts": ["The singlet of Nb(NtBu)(NEt2) lies too close to its triplet to be sure of its spin.", "The methods disagree on the spin of Nb(NtBu)(NEt2)⁻: the quartet is lower in PBE0-D3(BJ) and r²SCAN-D4, by up to 0.13 eV. The relaxed Nb(NtBu)(NEt2)⁻ is taken as the doublet in every method.", "In ωB97M-V, Nb(NtBu)(NEt2)⁻ is a mixture of spins (⟨S²⟩ is 0.96, against 0.75 for a pure doublet), and no energy is corrected for that.", "In the reference determinant of B2GP-PLYP-D3(BJ), Nb(NEt2)⁻ is a mixture of spins (⟨S²⟩ is 4.11, against 3.75 for a pure quartet), which makes B2GP-PLYP-D3(BJ) less sure.", "In the reference determinant of B2GP-PLYP-D3(BJ), Nb(NtBu)⁻ is a mixture of spins (⟨S²⟩ is 2.52, against 2.00 for a pure triplet), which makes B2GP-PLYP-D3(BJ) less sure.", "In ωB97M-V, Nb(NtBu)(NEt2)⁻ at the neutral's structure is a mixture of spins (⟨S²⟩ is 1.01, against 0.75 for a pure doublet), and no energy is corrected for that."]}, "run_times": ["ωB97X-D3(BJ) relaxations of a neutral species, with its vibrations, and its single points in four functionals and with spin–orbit coupling, and its ions at that structure, its Hartree–Fock orbitals and its dipole in small fields, in PySCF (30 atoms): 3,718 s on 16 vCPUs (AMD EPYC).", "search over the ions' shapes, conformers and spins, with the learned potential OrbMol-v2, 5 runs (14 to 30 atoms): 80 to 441 s each on 4 vCPUs (AMD EPYC).", "ωB97X-D3(BJ) relaxations of a cation, with its vibrations, and its single points in four functionals and with spin–orbit coupling, in PySCF (30 atoms): 2,583 s on 16 vCPUs (AMD EPYC).", "ωB97X-D3(BJ) relaxations of an anion, with its vibrations, and its single points in four functionals and with spin–orbit coupling, in PySCF (30 atoms): 4,594 s on 16 vCPUs (AMD EPYC).", "search over shapes, conformers and spins, with the learned potential OrbMol-v2, 3 runs (14 to 16 atoms): 24 to 143 s each on 4 vCPUs (AMD EPYC).", "ωB97X-D3(BJ) relaxations of a neutral species, with its vibrations, and its single points in four functionals and with spin–orbit coupling, and its ions at that structure, its Hartree–Fock orbitals and its dipole in small fields, in PySCF, 2 runs (15 to 16 atoms): 1,234 to 1,396 s each on 8 vCPUs (AMD EPYC).", "ωB97X-D3(BJ) relaxations of a cation, with its vibrations, and its single points in four functionals and with spin–orbit coupling, in PySCF, 2 runs (15 to 16 atoms): 948 to 1,189 s each on 8 vCPUs (AMD EPYC).", "ωB97X-D3(BJ) relaxations of an anion, with its vibrations, and its single points in four functionals and with spin–orbit coupling, in PySCF, 2 runs (15 to 16 atoms): 925 to 1,433 s each on 8 vCPUs (AMD EPYC).", "ωB97X-D3(BJ) relaxations of a cation, with its vibrations, and its single points in four functionals and with spin–orbit coupling, in PySCF, 3 runs (14 to 16 atoms): 371 to 588 s each on 4 vCPUs (AMD EPYC).", "ωB97X-D3(BJ) relaxations of a neutral species, with its vibrations, and its single points in four functionals and with spin–orbit coupling, and its ions at that structure, its Hartree–Fock orbitals and its dipole in small fields, in PySCF, 2 runs (14 to 15 atoms): 705 to 732 s each on 4 vCPUs (AMD EPYC).", "ωB97X-D3(BJ) relaxations of an anion, with its vibrations, and its single points in four functionals and with spin–orbit coupling, in PySCF, 2 runs (14 to 15 atoms): 432 to 656 s each on 4 vCPUs (AMD EPYC)."]}